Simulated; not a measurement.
{"formula": "LiCrP2Se6", "space_group": "C2", "property": "relaxed structure and formation energy", "method": {"name": "r²SCAN+rVV10", "program": "dft", "known_error": "On layered crystals in our tests, it missed measured formation enthalpies by 0.08 eV per atom and volumes by 1.9% on average. Its competing phases and elements may have used any of our builds. Put on one zero, their energies agreed within 0.13 meV per atom in nine of ten, but about one magnetic run in fifty ended in another state."}, "notes": ["A learned potential took the relaxation's first steps, and DFT finished it. No distortion of lower symmetry was looked for, except any that an order of spins or orbitals brings, so the crystal may be unstable against one.", "The hull is built from a list of measured and predicted phases of these elements, in the same method. Most of those were relaxed by a learned potential and then loosely by DFT, which in a few left the potential's cell as it was.", "In our tests the cohesive energies of 22 transition metals missed by 0.4 eV per atom on average, and a compound carries its elements' errors in proportion.", "A label such as Se1 counts that element's sites, in the structure's order.", "Through its 6 Se, Li shares edges with 3 Cr, and corners with 6 P. Through its 6 Se, Cr shares edges with 3 Li, and corners with 6 P. Through its 3 Se, P shares corners with 3 Li and 3 Cr.", "Our list of phases has no other structure of this formula, so none was compared.", "Without a U, the gap in r²SCAN+rVV10 of a compound with moments on an open d shell can be several times too narrow.", "r²SCAN+rVV10 can choose the wrong magnetic order, or give one to a crystal that really has none."], "caution": "Some of these results are doubtful; see the notes after them.", "structure": {"cell": {"a": 6.25, "b": 10.829, "c": 7.012, "beta": 106.65}, "sites": [["Li", "2a", 0, 0, 0], ["Cr", "2a", 0, 0.6658, 0], ["P", "4c", 0.0526, 0.3328, 0.1627], ["Se", "4c", 0.2306, 0.5087, 0.2487], ["Se", "4c", 0.2325, 0.669, 0.7534], ["Se", "4c", 0.2395, 0.8204, 0.2468]], "relaxed_in": "r²SCAN+rVV10", "before_relaxation": {"source": "a calculated one, made by putting other elements into a structure from the Materials Project or the Crystallography Open Database and relaxing it with the learned potential PET-OMat", "space_group": "C2", "cell": {"a": 6.302, "b": 10.933, "c": 7.705, "beta": 105.68}, "sites": [["Li", "2a", 0, 0, 0], ["Cr", "2a", 0, 0.6668, 0], ["P", "4c", 0.0493, 0.3335, 0.1486], ["Se", "4c", 0.223, 0.5109, 0.2264], ["Se", "4c", 0.2331, 0.6706, 0.7742], ["Se", "4c", 0.2343, 0.8188, 0.2262]]}}, "values": {"formation_energy_eV_per_atom": -0.572, "energy_above_hull_meV_per_atom": 0, "cohesive_energy_eV_per_atom": 3.44, "band_gap_eV": 1.42, "gap_is_direct": false, "least_direct_gap_eV": 1.56, "density_g_per_cm3": 4.34, "volume_Å3_per_atom": 22.73, "magnetic_order": "ferromagnetic", "kind_of_order_is_decided_in_this_method": false, "net_moment_μB_per_formula_unit": 3.0, "dimensions_of_bonding": 2, "is_polar": true, "nearest_neighbours_Å": {"P–P": 2.19, "P–Se": 2.2, "Cr–Se": 2.56, "Li–Se": 2.73}, "neighbours": {"Li": "6 Se (2 at 2.73, 2 at 2.74 and 2 at 2.75 Å) [LiSe₆ octahedron, angles 87 to 96°]", "Cr": "6 Se at 2.56 Å [CrSe₆ octahedron, angles 82 to 99°]", "P": "1 P at 2.19 Å and 3 Se at 2.20 Å", "Se1": "1 P at 2.20 Å, 1 Cr at 2.56 Å and 1 Li at 2.75 Å", "Se2": "1 P at 2.20 Å, 1 Cr at 2.56 Å and 1 Li at 2.73 Å", "Se3": "1 P at 2.20 Å, 1 Cr at 2.56 Å and 1 Li at 2.74 Å"}, "shortest_distances_of_other_pairs_Å": {"Li–Cr": 3.6}, "lowest_mixture_of_other_formulas": [{"formula": "CrPSe4", "space_group": "C2/m", "share_of_atoms": 0.6, "formation_energy_eV_per_atom": -0.424, "structure_is_by_analogy": true}, {"formula": "Li4P2Se6", "space_group": "P-3m1", "share_of_atoms": 0.3, "formation_energy_eV_per_atom": -0.858, "structure_is_by_analogy": true}, {"formula": "PSe", "space_group": "P2_1/c", "share_of_atoms": 0.1, "formation_energy_eV_per_atom": -0.082, "structure_is_from": "the Materials Project"}], "energy_above_that_mixture_meV_per_atom": -52}, "notes_on_the_results": {"notes": ["Another state ties with parallel spins, which are shown by convention.", "The strongest bonds, judged by their lengths, form layers, and the shortest contact between those is Se–Se at 3.89 Å.", "The formation energy is relative to bcc Li, antiferromagnetic bcc Cr, black P (measured enthalpies usually start from red P or else from white P, which lies higher) and trigonal Se.", "The magnetic order is undecided, since the lowest states are too close to rank with confidence.", "The gap depends on the order: in r²SCAN+rVV10 and on the same k-points, another state, with opposed spins and no net moment, has a gap that is 0.20 eV wider.", "The band gap is indirect, from a point near k = (0.33, 1, −0.19) to the zone-boundary point k = (0, 1, 0.5). Both edges of the gap belong to the majority spin. The least direct gap within one spin lies at a point near k = (0.33, 1, −0.25). Here k is in the reciprocal axes of the conventional cell."]}, "run_times": {"relaxation_and_ground_state": ["r²SCAN+rVV10 single point, 11 runs: from 12 s (10 atoms, 30 k-points, light settings) to 24 s (20 atoms, 15 k-points, spin-polarised, light settings) on 4 vCPUs (Intel Xeon), summing to 3.6 min.", "r²SCAN+rVV10 single point, 10 runs (spin-polarised, light settings): from 7 s (10 atoms, 144 k-points) to 33 s (20 atoms, 72 k-points) on 16 vCPUs, summing to 2.9 min.", "r²SCAN+rVV10 relaxation, 5 runs (spin-polarised): from 13 s (10 atoms, 40 k-points, 8 steps) to 25 s (10 atoms, 180 k-points, 2 steps) on 16 vCPUs, summing to 83 s.", "r²SCAN+rVV10 single point with band energies, 3 runs (10 atoms, 192 k-points, spin-polarised): from 14 s (bands at 43 k-points) to 30 s (bands at 15 k-points) on 16 vCPUs, summing to 71 s.", "Together these used 1.7 vCPU-hours."]}}